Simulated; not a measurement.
{"formula": "Ta2NbRh", "space_group": "Ama2", "property": "plasma frequency and Fermi velocity", "method": {"name": "r²SCAN", "program": "The DFT code and BoltzTraP2 26.3.1", "known_error": "In our tests on 28 metals, its plasma frequencies missed the measured ones by 13% in the median and were mostly too high, most of all in the magnets Fe and FeSn, at 1.7 and 2.6 times the measured."}, "notes": ["BoltzTraP2 interpolated the bands from 250 irreducible k-points. The sums over the Fermi surface are at 300 K, without spin–orbit coupling. The plasma frequency is Drude's, unscreened. All electrons are taken to have one mean free path λ, which isn't calculated. Correlations that make electrons heavier are left out."], "structure": {"cell": {"a": 5.159, "b": 7.26, "c": 7.259}, "sites": [["Ta", "4a", 0, 0, 0], ["Ta", "4b", 0.25, 0.125, 0.3741], ["Nb", "4b", 0.25, 0.3747, 0.1245], ["Rh", "4b", 0.25, 0.2518, 0.7495]], "relaxed_in": "r²SCAN", "starting_structure": "a calculated one from the Open Quantum Materials Database"}, "values": {"plasma_frequency_eV": 3.74, "rms_fermi_velocity_1e5_m_per_s": 4.65, "resistivity_times_mean_free_path_1e-16_ohm_m2": 16.9, "lowest_plasma_frequency_eV": 3.73, "highest_plasma_frequency_eV": 3.76, "resistivity_times_mean_free_path_along_best_axis_1e-16_ohm_m2": 16.7, "resistivity_times_mean_free_path_along_worst_axis_1e-16_ohm_m2": 17.0}, "ground_state": {"method": "r²SCAN", "program": "dft", "energy_above_hull_meV_per_atom": 0, "magnetic_order": "none"}, "notes_on_the_results": {"notes": ["The plasma frequency is 3.76 eV along a, 3.74 along c and 3.73 along b, with a root mean square of 3.74. On their own k-mesh, these sums have 0.42 states per eV and atom at the Fermi level.", "The resistivity times λ is 16.7 × 10⁻¹⁶ Ω m² along a, 17.0 along c and 17.0 along b, with a harmonic mean of 16.9."]}, "run_times": {"this_property": ["r²SCAN single point with band energies (8 atoms, 320 k-points, bands at 111 k-points): 20 s on 4 vCPUs (AMD EPYC).", "r²SCAN single point with band energies, 2 runs (8 atoms, 320 k-points): 13 s (bands at 250 k-points) and 20 s (bands at 320 k-points) on 16 vCPUs (AMD EPYC).", "BoltzTraP2, band interpolation and Boltzmann transport, 2 runs (8 atoms): 4 s (8 bands, 111 irreducible k-points) and 5 s (7 bands, 250 irreducible k-points) on 4 vCPUs (AMD EPYC).", "Together these used 11 vCPU-minutes."]}}